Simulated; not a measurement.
{"formula": "Ba4ZnO", "space_group": "Cmcm", "property": "electric field gradients and quadrupole couplings", "method": {"name": "r²SCAN", "program": "dft", "known_error": "In our tests on 74 crystals, none a known magnet or with a U, 83 quadrupole couplings lay typically 10% from the measured ones, but small ones can be far off, and in four salts with nearly degenerate d orbitals Fe's Mössbauer splittings were mostly 1.6 to 3 times too large."}, "notes": ["The gradients are for atoms at rest. Vzz is the tensor's principal value of largest size. A coupling is the size of eQVzz/h, for the isotope's tabulated quadrupole moment Q (Stone, IAEA, INDC(NDS)-0833, 2021). A site's number counts its element's sites in the structure's order.", "The gradients are those of the magnetic state, whose order, uneven filling of the orbitals or slight distortion can give a site a gradient or an asymmetry that the structure's symmetry forbids. Where it makes a site's atoms differ, the largest is given. An NQR line leaves out the hyperfine field of that order, which would split it."], "caution": "Some of these results are doubtful; see the notes after them.", "values": {"sites": {"Ba1": {"Vzz_1e21_V_per_m2": -19.0, "asymmetry": 0.09, "isotope": "137Ba", "quadrupole_coupling_size_MHz": 108, "highest_NQR_line_MHz": 54.3}, "Ba2": {"Vzz_1e21_V_per_m2": -9.46, "asymmetry": 0.96, "isotope": "137Ba", "quadrupole_coupling_size_MHz": 54.0, "highest_NQR_line_MHz": 30.8}, "Zn": {"Vzz_1e21_V_per_m2": 4.95, "asymmetry": 0.94, "Vzz_axis": "along c", "isotope": "67Zn", "quadrupole_coupling_size_MHz": 14.6, "highest_NQR_line_MHz": 3.9}, "O": {"Vzz_1e21_V_per_m2": 0.39, "asymmetry": 0.71, "isotope": "17O", "quadrupole_coupling_size_MHz": 0.243, "highest_NQR_line_MHz": 0.067}}}, "structure": {"cell": {"a": 10.494, "b": 9.307, "c": 11.026}, "sites": [["Ba", "8f", 0, 0.2184, 0.0548], ["Ba", "8g", 0.1887, 0.5238, 0.25], ["Zn", "4c", 0, 0.8795, 0.25], ["O", "4c", 0, 0.359, 0.25]], "relaxed_in": "r²SCAN", "starting_structure": "a calculated one from the Alexandria database"}, "ground_state": {"method": "r²SCAN", "program": "dft", "energy_above_hull_meV_per_atom": 48, "magnetic_order": "antiferromagnetic"}, "notes_on_the_results": {"notes": ["At Ba1, Ba2 and O, a coarser mesh of k-points may change the gradient by up to a quarter, or by 0.04 × 10²¹ V/m² where it is small.", "Where the asymmetry is near 1, Vzz's sign and axis say little.", "The remaining notes are on the crystal's structure and ground state.", "Only some starts reach its moments, and DFT often gives such a metal moments that the real one lacks, so this one's may not be real.", "In its magnetic order, a distortion strains the crystal by up to 0.8% and shifts atoms by up to 0.09 Å, which is averaged out in the structure that is given."]}, "run_times": {"this_property": ["r²SCAN single point with electric field gradients, 2 runs (24 atoms, spin-polarised): 8.1 min (96 k-points) and 19 min (200 k-points) on 16 vCPUs (AMD EPYC)."]}}